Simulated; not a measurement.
{"formula": "FeGe", "space_group": "P2_13", "property": "sound speeds, the Debye temperature, and rough estimates of the thermal conductivity", "method": {"name": "Christoffel's equation for sound, starting from the crystal as relaxed in r²SCAN+D3", "program": "dft", "run_in": "r²SCAN+D3", "by_quantity": ["Debye temperature, longitudinal speed of sound, transverse speed of sound: r²SCAN+D3, from the elastic constants"], "in_general": "The elastic constants, from strained cells in the ground state's own method, give the speeds and the Debye temperature. Cahill's model gives the conductivity of a glass, and Slack's formula a rough one for the crystal, with no scattering calculated and the anharmonicity guessed from Poisson's ratio. In our test on 51 measured crystals, with r²SCAN's elastic constants, Slack's was typically off by a factor of 2.6, either way. The ground state's own program gives the stresses. Our own scripts fit the elastic constants to them, and apply the published formulas."}, "structure": {"cell": {"a": 4.653}, "sites": [["Fe", "4a", 0.1138, 0.1138, 0.1138], ["Ge", "4a", 0.407, 0.407, 0.407]], "relaxed_in": "r²SCAN+D3", "starting_structure": "a measured one from the Crystallography Open Database"}, "values": {"longitudinal_sound_speed_of_a_polycrystal_in_km/s": 5.35, "shear_sound_speed_of_a_polycrystal_in_km/s": 3.15, "Debye_mean_of_the_sound_speeds_in_km/s": 3.49, "highest_sound_speed_in_any_direction_in_km/s": 5.44, "lowest_sound_speed_in_any_direction_in_km/s": 3.0, "acoustic_impedance_of_a_polycrystal_in_MRayl": 45.4, "Debye_temperature_from_the_elastic_constants_in_K": 446, "least_lattice_thermal_conductivity_at_300_K_by_Cahill's_model_in_W/(m_K)": 1.05, "lattice_thermal_conductivity_at_300_K_by_Slack's_formula_in_W/(m_K)": null}, "notes_on_the_results": {"notes": ["Sound, from the elastic constants by the DFT code's r²SCAN+D3: in a polycrystal 5.35 km/s lengthwise and 3.15 in shear, from a bulk modulus of 131 GPa, a shear modulus of 84.1 GPa and a density of 8.47 g/cm³. Its acoustic impedance is 45.4 MRayl.", "The three waves' speeds in km/s are 5.23, 3.26 and 3.26 along a. Over all directions they range from 3.00 to 5.44.", "Debye temperature: 446 K, from a mean speed of 3.49 km/s, which is over the single crystal's directions and weights the slowest waves most.", "Cahill's model gives 1.05 W/(m K) at 300 K for the conductivity that its lattice would have as a glass, which is roughly the least that it could have.", "In r²SCAN+D3 it is a metal, whose electrons carry and scatter heat, so Slack's estimate is left out."]}, "run_times": {"this_calculation": ["r²SCAN+D3 relaxation in a fixed cell for the elastic constants, 9 runs (16 atoms, 605 k-points, spin-polarised): from 3.1 min (3 steps) to 13 min (5 steps) on 16 vCPUs, summing to 72 min."]}}